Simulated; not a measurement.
{"formula": "LaZn5Ga7", "space_group": "Imm2", "property": "Bader charges", "method": {"name": "r²SCAN, with Bader's analysis of the density", "program": "our DFT code", "known_error": "In our tests on over 100 crystals, our DFT code's and VASP's mean charges of an element differed by 0.01 e in the median, and by about 0.3 e at most, in perchlorates, where our DFT code's match a calculation with all the electrons."}, "notes": ["Sites are numbered by element in the order of the structure's list, and are given only where an element's atoms differ by 0.05 e or more.", "A Bader charge is not an oxidation state: in a salt it's usually smaller, and in an alloy it also counts how the atoms share the space.", "Our own script averages the atoms' charges, and gives any maximum of the density on a bond between two like atoms of a non-metal or metalloid to those atoms.", "Electrons between the atoms, as in an electride, count as an atom's unless the density has a maximum there."], "structure": {"cell": {"a": 5.621, "b": 8.969, "c": 8.982}, "sites": [["La", "2a", 0, 0, 0], ["Zn", "2b", 0, 0.5, 0.2771], ["Zn", "8e", 0.2488, 0.2527, 0.2473], ["Ga", "2a", 0, 0, 0.3531], ["Ga", "2a", 0, 0, 0.6447], ["Ga", "2b", 0, 0.5, 0.7155], ["Ga", "4d", 0, 0.2923, 0.4962], ["Ga", "4d", 0, 0.3534, 0.9973]], "relaxed_in": "r²SCAN", "starting_structure": "a calculated one from the Alexandria database"}, "values": {"mean_charges_e": {"La": 1.4, "Zn": -0.04, "Ga": -0.17}, "charges_of_unlike_sites_e": {"Ga1": -0.16, "Ga2": -0.16, "Ga3": -0.18, "Ga4": -0.2, "Ga5": -0.15}, "mean_basin_volumes_Å3": {"La": 22.3, "Zn": 15.3, "Ga": 18.2}}, "ground_state": {"method": "r²SCAN", "program": "our DFT code", "energy_above_hull_meV_per_atom": 101, "magnetic_order": "none"}, "run_times": {"this_property": ["Our DFT code, r²SCAN single point with Bader charges (13 atoms, 384 k-points): 21 s on 16 vCPUs (AMD EPYC)."]}}